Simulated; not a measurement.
{"material": "amorphous Ta₃₉Nb₃₁Hf₁₈Ge₁₂ oxide", "nominal_atomic_percent": {"Ge": 3.58, "Hf": 5.37, "Nb": 9.25, "O": 70.15, "Ta": 11.64}, "how_its_cells_were_made": "The learned potential PET-MAD-S 1.6 cooled 6 melts of about 100 atoms (starting temperature 4000 to 4400 K) at 87 to 97 K/ps, with its pressure corrected to DFT's, to 45% of their starting temperature, and then to 300 K in a few ps. VASP, in r²SCAN+rVV10 without spin, then relaxed each glass's atoms and volume at 0 K. Springs kept the hot anions from pairing. So fast a quench leaves more disorder than a real glass has, and the composition may really crystallise or unmix.", "cell": "Number 5 of 6. One cell's values scatter about the glass's.", "atoms_in_the_cell": {"Ge": 4, "Hf": 6, "Nb": 9, "O": 70, "Ta": 11}, "structure": {"method": "A learned potential's quench, last relaxed in r²SCAN+rVV10 by our DFT code.", "cubic_cell_side_angstrom": 11.246, "positions_angstrom": {"Ge": [[7.32, 8.54, 8.31], [10.5, 2.94, 1.05], [8.17, 4.23, 2.57], [3.06, 5.07, 8.63]], "Hf": [[0.57, 0.05, 5.55], [1.15, 10.43, 2.46], [2.96, 8.96, 6.15], [5.28, 11.14, 9.4], [5.5, 2.83, 0.63], [10.19, 7.34, 2.13]], "Nb": [[1.15, 6.93, 10.04], [8.82, 5.65, 10.28], [9.54, 8.19, 5.77], [2.3, 6.12, 1.99], [7.84, 3.9, 6.18], [10.8, 5.17, 7.68], [0.74, 6.31, 4.72], [10.31, 0.26, 10.84], [9.83, 2.16, 7.76]], "O": [[4.39, 8.91, 4.75], [0.99, 4.74, 5.86], [6.24, 4.49, 6.86], [9.27, 7.07, 0.29], [9.78, 3.94, 6.35], [3.59, 7.22, 6.86], [3.83, 9.76, 7.91], [1.46, 10.14, 7.19], [4.67, 4.49, 0.07], [9.77, 3.61, 2.56], [9.17, 10.03, 10.88], [9.53, 1.45, 0.79], [4.53, 2.6, 2.29], [8.04, 2.64, 7.67], [8.97, 5.11, 8.42], [1.44, 7.85, 5.34], [3.86, 7.03, 1.14], [7.91, 8.29, 4.71], [10.15, 7.03, 4.21], [7.85, 7.74, 9.77], [0.51, 10.96, 0.68], [6.27, 9.84, 11.12], [7.24, 2.21, 5.35], [2.99, 9.37, 1.96], [1.43, 5.8, 8.28], [2.33, 3.28, 3.97], [4.63, 7.92, 10.14], [4.28, 2.7, 5.6], [10.73, 6.7, 6.52], [3.49, 4.69, 6.89], [5.41, 9.72, 2.24], [10.54, 9.63, 5.5], [1.66, 1.76, 6.26], [7.44, 4.37, 4.19], [4.79, 5.61, 8.82], [2.85, 0.58, 2.72], [0.03, 3.38, 8.28], [6.26, 7.46, 0.75], [2.58, 6.15, 3.83], [1.48, 8.7, 9.66], [10.68, 6.36, 9.42], [0.15, 0.33, 3.7], [2.55, 4.44, 1.57], [0.41, 5.9, 2.79], [10.25, 1.01, 6.43], [3.71, 10.2, 10.63], [8.82, 8.61, 7.42], [3.23, 0.79, 9.05], [2.92, 2.03, 0.27], [5.46, 0.88, 7.54], [2.79, 5.96, 10.24], [0.25, 2.46, 10.77], [0.19, 8.74, 2.51], [6.99, 5.42, 10.49], [0.86, 6.87, 0.63], [9.61, 1.05, 9.21], [2.67, 3.43, 9.05], [5.15, 0.24, 4.5], [7.17, 3.46, 1.42], [8.21, 6.04, 2.57], [0.85, 0.33, 9.49], [6.74, 10.11, 8.48], [8.2, 6.0, 5.87], [9.68, 4.3, 11.24], [2.27, 10.29, 4.62], [8.58, 8.71, 1.99], [6.3, 7.42, 7.43], [5.58, 6.33, 4.91], [5.75, 1.4, 10.53], [0.75, 2.53, 1.93]], "Ta": [[4.54, 8.94, 0.62], [5.1, 6.15, 6.81], [2.62, 2.41, 2.26], [4.1, 10.23, 3.48], [5.19, 6.22, 10.78], [1.92, 2.0, 9.98], [7.82, 8.71, 0.31], [7.36, 6.52, 4.33], [2.31, 10.31, 8.91], [5.6, 1.46, 5.83], [2.46, 3.33, 5.78]]}}, "density": {"method": "The volume that VASP's r²SCAN+rVV10 gave after the learned potential's quench.", "known_error": "It was 4% from the measured density (root mean square) in 45 oxide glasses and dense films.", "g_per_cm3": 6.2}, "thermal_conductivity": {"method": "Calculated by the harmonic theory of Allen and Feldman, in r²SCAN+rVV10 without spin, by our plane-wave PAW DFT code. That relaxed the cell's atoms again at its volume, to 0.003 eV/Å, and found its force constants by perturbation theory, at 500 eV and Γ. They were interpolated to 4×4×4 wavevectors, with the long-ranged forces of the Born charges. A mode's diffusivity sums its couplings to the others by the heat flux, and we gave that sum's delta function a Gaussian's standard deviation of 1.1 meV, which is four spacings of the lower half of the modes. The modes have Bose–Einstein statistics, and the structure is frozen at every temperature. Anharmonicity, the long free paths of sound waves, any electrons' heat and a film's interfaces are left out.", "known_error": "It usually reads low, and it failed its check on films. For about 55 bulk oxide glasses at room temperature, it gave a median 0.8 of the measured value, and 0.65 to 1.1 for eight in ten. About a quarter of those were measured as diffusivities, which we multiplied by our own heat capacities. For 19 oxide and nitride films the median was 0.8 too, but that range was 0.5 to 1.6, and it predicted the changes between one laboratory's films no better than assuming none. In–Zn and In–Ga–Zn oxides read 0.45 to 0.75, and no oxide of Hf or Zr could be checked. Other temperatures are nearly unchecked, and the cold values can be much lower still, as Si₃N₄'s was at 100 K.", "at_300_k_w_per_m_k": 0.659, "along_x_y_and_z_at_300_k_w_per_m_k": [0.605, 0.648, 0.723], "by_temperature_w_per_m_k": {"100 K": 0.352, "150 K": 0.468, "200 K": 0.552, "250 K": 0.613, "300 K": 0.659, "400 K": 0.719, "500 K": 0.755, "600 K": 0.777}}, "dielectric_response": {"method": "Perturbation theory in r²SCAN+rVV10 by our DFT code, on a shifted 2×2×2 mesh, with the ions' part from the harmonic modes at Γ. One soft mode can dominate that part in a cell.", "known_error": "These weren't themselves checked against measurements. In 356 oxide cells both constants were a median 2% above those of a method in VASP, whose static constant erred by about 25% against measured oxides. That one was 1.6 to 1.8 times too high for five of nine films with much La or Zr, and only 0.4 to 0.6 of the four highest measured constants, those of Nb₂O₅, SrTa₂O₆, LaLuO₃ and a bismuth borate.", "electronic_dielectric_constant": 4.04, "static_dielectric_constant": 15.5, "mean_born_charges_e": {"Ge": 4.1, "Hf": 5.31, "Nb": 5.57, "O": -2.33, "Ta": 5.9}}, "run_times": ["r²SCAN+rVV10 relaxation, perturbation theory with a field and Allen–Feldman sums in our DFT code (100 atoms): 737 s on 16 vCPUs (AMD EPYC)."]}